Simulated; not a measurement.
{"formula": "Sr2YNi2GaO7", "space_group": "Ima2", "property": "relaxed structure and formation energy", "method": {"name": "r²SCAN+U (U = 2.4 eV on Ni)", "program": "dft", "known_error": "On oxides and halides with a U in our tests, it missed measured formation enthalpies by 0.03 eV per atom and volumes by 1% on average. Its competing phases and elements may have used any of our builds. Put on one zero, their energies agreed within 0.13 meV per atom in nine of ten, but about one magnetic run in fifty ended in another state."}, "notes": ["The hull is built from a list of measured and predicted phases of these elements, in the same method. Most of those were relaxed by a learned potential and then loosely by DFT, which in a few left the potential's cell as it was.", "The energies of the metals with a U, and of O₂, F₂ and Cl₂, each have a shift that is fitted to measured formation enthalpies.", "A label such as O1 counts that element's sites, in the structure's order.", "Its gap is called direct or indirect in the zone of the magnetic cell, which is twice as large as the crystal's primitive cell and folds its bands.", "In our tests on oxides of divalent Mn or Ni, the gap in r²SCAN with a U was mostly too narrow, by up to 1.8 eV.", "r²SCAN+U can choose the wrong magnetic order, or give one to a crystal that really has none."], "structure": {"cell": {"a": 22.083, "b": 5.6, "c": 5.491}, "sites": [["Sr", "8c", 0.1491, 0.0169, 0], ["Y", "4a", 0, 0, -0.0008], ["Ni", "8c", 0.0817, 0.5005, 0.0039], ["Ga", "4b", 0.25, 0.5736, 0.9658], ["O", "4b", 0.25, 0.631, 0.6278], ["O", "8c", 0.0631, 0.2335, 0.2385], ["O", "8c", 0.0682, 0.7666, 0.7716], ["O", "8c", 0.1753, 0.0515, 0.5304]], "relaxed_in": "r²SCAN+U (U = 2.4 eV on Ni)", "before_relaxation": {"source": "a calculated one from the Materials Project", "space_group": "Ima2", "cell": {"a": 22.426, "b": 5.629, "c": 5.531}, "sites": [["Sr", "8c", 0.1485, 0.0194, 0], ["Y", "4a", 0, 0, 0.0063], ["Ni", "8c", 0.0823, 0.5016, 0.0052], ["Ga", "4b", 0.25, 0.5763, 0.9613], ["O", "4b", 0.25, 0.6226, 0.6185], ["O", "8c", 0.0635, 0.25, 0.2553], ["O", "8c", 0.0662, 0.7487, 0.7542], ["O", "8c", 0.1748, 0.0458, 0.5276]]}}, "values": {"formation_energy_eV_per_atom": -2.493, "energy_above_hull_meV_per_atom": 51, "band_gap_eV": 1.66, "gap_is_direct": false, "least_direct_gap_eV": 2.11, "density_g_per_cm3": 5.51, "volume_Å3_per_atom": 13.06, "magnetic_order": "antiferromagnetic", "kind_of_order_is_decided_in_this_method": true, "net_moment_μB_per_formula_unit": 0.0, "dimensions_of_bonding": 3, "is_polar": true, "nearest_neighbours_Å": {"Ga–O": 1.83, "Ni–O": 1.98, "Y–O": 2.32, "Sr–O": 2.48}, "neighbours": {"Sr": "8 O at 2.48 to 2.98 Å [1 more O at 3.24 Å]", "Y": "8 O at 2.32 to 2.59 Å [YO₈ cube]", "Ni": "5 O at 1.98 to 2.09 Å [NiO₅ square pyramid]", "Ga": "4 O (2 at 1.83 and 2 at 1.88 Å) [GaO₄ tetrahedron, angles 104 to 129°]", "O1": "2 Ga at 1.88 Å (128° apart) and 2 Sr at 2.48 Å", "O2 and O3": "2 Ni at 1.98 to 2.02 Å (155 to 161° apart), 2 Y at 2.32 to 2.59 Å and 2 Sr at 2.60 to 2.82 Å", "O4": "1 Ga at 1.83 Å, 1 Ni at 2.09 Å (Ga–O–Ni 146°) and 3 Sr (1 at 2.49, 1 at 2.65 and 1 at 2.98 Å)"}, "shortest_distances_of_other_pairs_Å": {"Sr–Ni": 3.09, "Y–Ni": 3.26, "Sr–Y": 3.29, "Sr–Ga": 3.34, "Ga–Ga": 3.38, "Ni–Ni": 3.61, "Ni–Ga": 3.74, "Sr–Sr": 3.79, "Y–Y": 3.92}, "lowest_mixture_of_other_formulas": [{"formula": "Sr6Y2Ga4O15", "space_group": "C2", "share_of_atoms": 0.519, "formation_energy_eV_per_atom": -2.98, "structure_is_by_analogy": true}, {"formula": "NiO", "space_group": "Fm-3m", "share_of_atoms": 0.308, "formation_energy_eV_per_atom": -1.234, "structure_is_from": "the Materials Project"}, {"formula": "SrY2O4", "space_group": "Pnma", "share_of_atoms": 0.135, "formation_energy_eV_per_atom": -3.711, "structure_is_from": "the Materials Project"}, {"formula": "SrO", "space_group": "Fm-3m", "share_of_atoms": 0.038, "formation_energy_eV_per_atom": -3.05, "structure_is_from": "the Materials Project"}], "energy_above_that_mixture_meV_per_atom": 51}, "notes_on_the_results": {"notes": ["DFT reaches this structure both by itself and after a learned potential has taken the relaxation's first steps. No distortion of lower symmetry was looked for, except any that an order of spins or orbitals brings, so the crystal may be unstable against one.", "Through its 8 O, Sr shares faces with 2 Sr, 1 Y and 3 Ni, edges with 1 Ni and 1 Ga, and corners with 5 Sr, 4 Y and 3 Ga. Through its 8 O, Y shares faces with 2 Sr, edges with 4 Y and 8 Ni, and corners with 8 Sr. Through its 5 O, Ni shares faces with 3 Sr, edges with 1 Sr and 4 Y, and corners with 4 Ni (Ni–O–Ni 155 to 161°) and 1 Ga. Through its 4 O, Ga shares edges with 2 Sr, and corners with 6 Sr, 2 Ni and 2 Ga (Ga–O–Ga 128°).", "The formation energy is relative to fcc Sr (ferromagnetic in r²SCAN, unlike the real metal; the moments lower that metal by about 8 meV per Sr atom), hcp Y (ferromagnetic in r²SCAN, unlike the real metal; the moments lower that metal by about 40 meV per Y atom), Ni's fitted energy, α-Ga and O₂'s fitted energy.", "No other structure of this formula was found to lie lower.", "Occupations of the d shells' natural orbitals, out of 1 for each spin, with U = 2.4 eV on Ni: Ni, majority 1.00 × 2, 0.99 × 2, 0.98 and minority 1.00, 0.99 × 2, 0.22, 0.11."]}, "run_times": {"relaxation_and_ground_state": ["The learned potential PET-OMat, first guess at the structure, which DFT may not use (26 atoms): 14 s on 4 vCPUs (AMD EPYC).", "r²SCAN+U single point, 5 runs (26 atoms): from 24 s (64 k-points, light settings) to 50 s (25 k-points, spin-polarised) on 4 vCPUs (AMD EPYC), summing to 3.4 min.", "r²SCAN+U single point, 18 runs (spin-polarised): from 17 s (26 atoms, 72 k-points, light settings) to 1.7 min (52 atoms, 64 k-points) on 16 vCPUs (AMD EPYC), summing to 13 min.", "r²SCAN+U search for the lowest filling of the orbitals, 2 runs (26 atoms, 9 k-points, spin-polarised, light settings): 3.5 to 4.1 min each on 4 vCPUs (AMD EPYC).", "r²SCAN+U relaxation, 5 runs: from 21 s (26 atoms, 64 k-points, 2 steps) to 68 s (52 atoms, 18 k-points, spin-polarised, 6 steps) on 16 vCPUs (AMD EPYC), summing to 3.3 min.", "r²SCAN+U single point with band energies, 5 runs (52 atoms, 64 k-points, spin-polarised): from 1.9 min (bands at 14 k-points) to 2.9 min (bands at 58 k-points) on 16 vCPUs (AMD EPYC), summing to 12 min.", "Together these used 8.4 vCPU-hours."]}}